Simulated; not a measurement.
{"formula": "LaY2SnN", "space_group": "P4/mmm", "property": "optical response and colour of a metal", "method": {"name": "r²SCAN", "program": "dft", "known_error": "In our tests on 21 metals, its reflectance near 633 nm missed the measured one by 4 percentage points in the median, but by 19 to 28 in copper, TiN and AuAl₂, and in an earlier test by 38 in VN."}, "notes": ["The spectrum is that of independent particles, without local fields or spin–orbit coupling. The free electrons' damping isn't calculated, but taken as 0.1 eV. The transitions between bands are smeared by 0.1 eV, and their lifetimes, which would smooth peaks and dips, are left out.", "A reflectance is a flat surface's at normal incidence, and the colour is that of its mirror reflection in daylight. They and ε are means over polarisations. The film is free-standing and has that mean ε, and the sunlight is AM1.5G. The sphere is far smaller than the wavelength, and a value for a range is a mean over photon energy. The dip is the lowest clear local minimum from 390 to 750 nm, and its place is only rough.", "r²SCAN misplaces the f levels of La, so the transitions from or to them are unreliable.", "The lowest plasmon is taken as the first energy at which ε₁ rises through zero with an ε₂ under 2, or under 5 if that zero is sharp. The strongest peak of energy loss can lie far higher. Over 8 eV ε₁ often grazes zero, so the plasmon can be many eV wide, and another zero could have counted. Its energy hasn't been tested against measurement."], "structure": {"cell": {"a": 4.838, "c": 5.067}, "sites": [["La", "1a", 0, 0, 0], ["Y", "2e", 0, 0.5, 0.5], ["Sn", "1c", 0.5, 0.5, 0], ["N", "1b", 0, 0, 0.5]], "relaxed_in": "r²SCAN", "starting_structure": "a calculated one from the Alexandria database"}, "values": {"unscreened_plasma_energy_of_free_electrons_eV": 4.14, "least_unscreened_plasma_energy_over_polarisations_eV": 4.04, "polarisation_of_plasmon_and_onset": "none, as they are those of the mean ε", "lowest_plasmon_eV": 12.65, "interband_onset_eV": null, "reflectance_percent": {"450 nm": 41, "550 nm": 35, "633 nm": 29, "650 nm": 30}, "permittivity_at_633_nm": {"ε1": 3.0, "ε2": 6.7}, "dip_in_reflectance": {"wavelength_nm": 630, "reflectance_percent": 29}, "interband_ε2": {"0.5 eV": 1.7, "0.75 eV": 11, "1 eV": 28, "1.25 eV": 25, "1.5 eV": 14, "2 eV": 6.8, "3 eV": 13, "5 eV": 8.0}, "colour_CIELAB": {"L*": 65, "a*": -1, "b*": -8, "C*": 8}, "sunlight_absorbed_by_an_opaque_piece_percent": 52, "daylight_through_a_10_nm_film_percent": 43, "width_of_hyperbolic_range_eV": 0.0, "absorption_of_a_small_sphere_in_water_um2_per_um3": {"400 to 700 nm": 16, "700 to 1350 nm": 9.1}, "mean_interband_ε2_from_800_to_2500_nm": 18}, "ground_state": {"method": "r²SCAN", "program": "dft", "energy_above_hull_meV_per_atom": 107, "magnetic_order": "none"}, "notes_on_the_results": {"notes": ["The free electrons' plasma energy is 4.14 eV (4.2 across c and 4.0 along c). The mean ε₁ first rises through zero at 0.71 eV, but with an ε₂ of 11 that is too damped to count as a plasmon. The lowest zero that is sharp, or has little loss, is the plasmon at 12.65 eV.", "Up to 8 eV, the mean ε₂ of the transitions between bands has local peaks of 27 at 1.0 eV, 13 at 3.0 eV, 8.5 at 5.6 eV and 4.1 at 7.5 eV. It is already over 1 at 0.3 eV, the lowest energy that is looked at, so no onset is given. A clear window, in which it stays under 1 just above the plasmon, is looked for only where the plasmon lies under 5 eV.", "At 633 nm, depending on the polarisation, it reflects 27% across c and 33% along c, a contrast of 6 points.", "Between 0.5 and 5 eV, a small sphere of it in water absorbs with its most prominent peak at 1.79 eV, where its cross-section for each volume is 26 μm² per μm³ and ε is −1.5 + 6.0i for the polarisation that absorbs most. By 5 eV that cross-section has risen further, to 50. The sphere's plasmon needs ε₁ near −3.5 and a small ε₂.", "From 6.87 eV to 7.49 eV, ε₁ is negative for one polarisation and positive for another, and that is the widest of several such stretches. But to count as hyperbolic it has to be larger in size than ε₂ in both, and no such range is 0.05 eV wide. Within that stretch it comes nearest at 7.04 eV, where ε is −0.70 + 2.8i across c and 0.68 + 3.6i along c."]}, "run_times": {"this_property": ["r²SCAN single point with independent-particle optics (5 atoms, 490 k-points, 245-point k-mesh for the optics, 86 bands, k·p interpolation between the k-points): 30 s on 4 vCPUs (AMD EPYC)."]}}